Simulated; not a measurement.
{"formula": "BaPd(SO4)2", "space_group": "C2/m", "property": "Seebeck coefficient against doping and temperature", "of": {"carriers": "electrons"}, "method": {"name": "Boltzmann equation at a constant relaxation time, on HSE06's bands with spin–orbit coupling, as our own script fitted them to its levels and r²SCAN's", "program": "The DFT code and BoltzTraP2 26.3.1", "known_error": "In our only tests with gaps over 1 eV in r²SCAN, on three oxides and TiCoSb, whose gaps reach 2.2 eV, it fell short of all 14 measured coefficients, typically by a third."}, "notes": ["BoltzTraP2 interpolated the bands from 197 k-points that symmetry leaves distinct, and misses further points near the edges by about 1 meV.", "Each mass is that of one parabolic band with as many electrons and the same conductivity or Seebeck coefficient.", "While one sign of carrier conducts, the coefficient depends on how the relaxation time changes with energy, and not on its length. The second set of values has scattering in proportion to the density of states, which in doped crystals missed measurements by more, nearly always falling short, and sometimes had the wrong sign.", "The highest power factor is sought among the dopings of 10¹⁷ to 10²¹ per cm³ that give the coefficient the carriers' own sign, and leave the Fermi level within 0.5 eV of the gap.", "Doping only moves the Fermi level in the static crystal's bands, which is crude at 10²¹ per cm³. Phonon drag and polarons are left out, and whether the crystal can be so doped or so heated isn't calculated.", "The remaining notes are on the crystal's structure and ground state.", "In our tests on compounds of Rh, Ir, Pd, Pt or Au with oxygen or a halogen, the gap in r²SCAN was typically 30 to 50% narrower than HSE06's, which may itself be too wide."], "caution": "Some of these results are doubtful; see the notes after them.", "structure": {"cell": {"a": 10.408, "b": 5.069, "c": 8.14, "beta": 118.7}, "sites": [["Ba", "2a", 0, 0, 0], ["Pd", "2c", 0, 0, 0.5], ["S", "4i", 0.406, 0, 0.232], ["O", "4i", 0.285, 0, 0.2724], ["O", "4i", 0.3637, 0, 0.0317], ["O", "8j", 0.0027, 0.2606, 0.314]], "relaxed_in": "r²SCAN", "starting_structure": "a calculated one from the Alexandria database"}, "values": {"net_doping_per_cm3": [1e+18, 1e+19, 1e+20, 1e+21], "seebeck_coefficient_microvolt_per_K": {"300 K": [-734, -536, -336, -126], "600 K": [-763, -564, -365, -158], "900 K": [-778, -580, -381, -175]}, "seebeck_coefficient_with_scattering_by_density_of_states_microvolt_per_K": {"300 K": [-774, -576, -376, -163], "600 K": [-800, -601, -402, -192], "900 K": [-811, -612, -413, -205]}, "seebeck_coefficient_by_axis_microvolt_per_K": {"best conducting": {"300 K": [-734, -536, -336, -126], "600 K": [-763, -564, -365, -158], "900 K": [-778, -580, -381, -175]}, "second": {"300 K": [-710, -512, -313, -107], "600 K": [-742, -544, -345, -138], "900 K": [-757, -559, -360, -153]}, "third": {"300 K": [-676, -477, -277, -62], "600 K": [-715, -516, -318, -117], "900 K": [-759, -560, -362, -172]}}, "conductivity_over_relaxation_time_1e18_per_ohm_m_s": {"300 K": [0.011, 0.11, 1.1, 11], "600 K": [0.011, 0.11, 1.1, 11], "900 K": [0.01, 0.1, 1.0, 10]}, "conductivity_over_relaxation_time_by_axis_1e18_per_ohm_m_s": {"best conducting": {"300 K": [0.033, 0.33, 3.3, 33], "600 K": [0.032, 0.32, 3.2, 31], "900 K": [0.031, 0.31, 3.1, 30]}, "second": {"300 K": [0.00013, 0.0013, 0.013, 0.11], "600 K": [0.00011, 0.0011, 0.011, 0.096], "900 K": [9.3e-05, 0.00093, 0.0092, 0.085]}, "third": {"300 K": [8.2e-06, 8.2e-05, 0.00079, 0.0051], "600 K": [5.1e-06, 5.1e-05, 0.0005, 0.0038], "900 K": [4.2e-06, 4.2e-05, 0.00041, 0.0035]}}, "fermi_level_above_the_conduction_band_bottom_eV": {"300 K": [-0.18, -0.12, -0.06, 0.02], "600 K": [-0.38, -0.26, -0.14, 0.0], "900 K": [-0.59, -0.41, -0.23, -0.02]}, "conductivity_mass_in_electron_masses": {"300 K": [2.6, 2.6, 2.6, 2.6], "600 K": [2.6, 2.6, 2.6, 2.7], "900 K": [2.7, 2.7, 2.7, 2.8]}, "seebeck_mass_in_electron_masses": {"300 K": [6.5, 6.4, 6.3, 4.8], "600 K": [4.0, 4.0, 4.0, 3.3], "900 K": [3.0, 3.0, 3.0, 2.6]}, "highest_power_factor_over_relaxation_time_1e10_W_per_m_K2_s": {"300 K": 20, "600 K": 27, "900 K": 31}, "doping_at_that_power_factor_per_cm3": {"300 K": 5e+20, "600 K": 7e+20, "900 K": 9e+20}, "seebeck_coefficient_at_that_power_factor_microvolt_per_K": {"300 K": -188, "600 K": -187, "900 K": -189}, "gap_of_these_bands_eV": 3.32}, "ground_state": {"method": "r²SCAN", "program": "dft", "energy_above_hull_meV_per_atom": 25, "magnetic_order": "none"}, "notes_on_the_results": {"notes": ["The bands are r²SCAN's, corrected by a fit to HSE06's own levels at 50 k-points. Near the edges the fit misses a point that is left out of it by about 2 meV, on average.", "The bands have a gap of 3.32 eV, against a gap of 1.60 eV in r²SCAN with spin–orbit coupling.", "Within 0.3 eV of their bottom, the conduction bands have minima at the zone-boundary point k = (0.5, 0.5, 0) (one valley). Here k is in the reciprocal axes of the conventional cell. Valleys with a barrier of under 15 meV between them count as one.", "The values without an axis are for grains of all orientations side by side. In so low a symmetry the axes are the conductivity's principal ones, which are found anew at each doping and temperature. It can conduct under 5% as well along the second and along the third as it does at best, so the coefficient there is of little use."]}, "run_times": {"this_property": ["r²SCAN+SOC single point with band energies, 3 runs (12 atoms, 60 k-points): from 9 s (bands at 11 k-points) to 35 s (bands at 159 k-points) on 16 vCPUs (AMD EPYC), summing to 63 s.", "Gaussian-process model of a hybrid's correction to the bands, 3 runs: 1 s each on 4 vCPUs, summing to 3 s.", "HSE06+SOC single point with band energies, 2 runs (12 atoms, 24 k-points, light settings): 43 s (bands at 22 k-points) and 61 s (bands at 17 k-points) on 16 vCPUs (AMD EPYC).", "BoltzTraP2, band interpolation and Boltzmann transport (12 atoms, 5 bands, 197 irreducible k-points): 4 s on 4 vCPUs (Intel Xeon).", "BoltzTraP2, band interpolation and search for valleys (12 atoms, 5 bands, 197 irreducible k-points): 2 s on 4 vCPUs (Intel Xeon).", "Together these used 45 vCPU-minutes."]}}